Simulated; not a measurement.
{"formula": "CaCrH5", "space_group": "Pnma", "property": "electric field gradients and quadrupole couplings", "method": {"name": "r²SCAN", "program": "dft", "known_error": "In our tests on 74 crystals, none a known magnet or with a U, 83 quadrupole couplings lay typically 10% from the measured ones, but small ones can be far off, and in four salts with nearly degenerate d orbitals Fe's Mössbauer splittings were mostly 1.6 to 3 times too large."}, "notes": ["The gradients are for atoms at rest. Vzz is the tensor's principal value of largest size. A coupling is the size of eQVzz/h, for the isotope's tabulated quadrupole moment Q (Stone, IAEA, INDC(NDS)-0833, 2021). A site's number counts its element's sites in the structure's order.", "The gradients are those of the magnetic state, whose order, uneven filling of the orbitals or slight distortion can give a site a gradient or an asymmetry that the structure's symmetry forbids. Where it makes a site's atoms differ, the largest is given. An NQR line leaves out the hyperfine field of that order, which would split it.", "Our tests had no ²H.", "The remaining notes are on the crystal's structure and ground state.", "r²SCAN can choose the wrong magnetic order, or give one to a crystal that really has none."], "caution": "Some of these results are doubtful; see the notes after them.", "values": {"sites": {"Ca": {"Vzz_1e21_V_per_m2": 0.86, "asymmetry": 0.05, "Vzz_axis": "at 50° to the line to its nearest atom, an H", "isotope": "43Ca", "quadrupole_coupling_size_MHz": 0.85, "highest_NQR_line_MHz": 0.182}, "Cr": {"Vzz_1e21_V_per_m2": -1.95, "asymmetry": 0.93, "isotope": "53Cr", "quadrupole_coupling_size_MHz": 7.06, "highest_NQR_line_MHz": 4.01}, "H1": {"Vzz_1e21_V_per_m2": 0.7, "asymmetry": 0.33, "isotope": "2H", "quadrupole_coupling_size_MHz": 0.048, "highest_NQR_line_MHz": 0.04}, "H2": {"Vzz_1e21_V_per_m2": 0.39, "asymmetry": 0.93, "isotope": "2H", "quadrupole_coupling_size_MHz": 0.027, "highest_NQR_line_MHz": 0.027}, "H3": {"Vzz_1e21_V_per_m2": 0.66, "asymmetry": 0.32, "isotope": "2H", "quadrupole_coupling_size_MHz": 0.045, "highest_NQR_line_MHz": 0.038}}}, "structure": {"cell": {"a": 4.446, "b": 4.719, "c": 11.822}, "sites": [["Ca", "4c", 0.2366, 0.25, 0.0985], ["Cr", "4c", 0.221, 0.25, 0.8281], ["H", "4c", 0.4118, 0.25, 0.5924], ["H", "8d", 0.0004, 0.5201, 0.2523], ["H", "8d", 0.1928, 0.4988, 0.4258]], "relaxed_in": "r²SCAN", "starting_structure": "a guess, made by putting other elements into another crystal's structure, and relaxing or resizing it with learned potentials"}, "ground_state": {"method": "r²SCAN", "program": "dft", "energy_above_hull_meV_per_atom": 0, "magnetic_order": "antiferromagnetic"}, "notes_on_the_results": {"notes": ["Among the atoms of Ca, Vzz lies along 2 different directions.", "Where the asymmetry is near 1, Vzz's sign and axis say little.", "The remaining notes are on the crystal's structure and ground state.", "Calculated moments can open a gap as narrow as this crystal's in one that is really a metal, as r²SCAN's do in TaSe₂, though a real gap may also be wider."]}, "run_times": {"this_property": ["r²SCAN single point with electric field gradients (56 atoms, 192 k-points, spin-polarised): 30 s on 16 vCPUs (AMD EPYC)."]}}